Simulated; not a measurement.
{"film": "amorphous SiOₓ with x = 1.75", "gas": "He", "method": "Plane-wave PAW DFT in VASP 6.6.1, at Γ, in fixed periodic cells with one neutral molecule or atom of the gas. The learned potential PET-MAD-S 1.6, with D3, proposed the sites and paths, and chose the optimiser's steps. Any structure here was then relaxed on r²SCAN+rVV10's own forces, with a cutoff of 400 eV and VASP's standard PAW datasets for most non-metals. Those settings also gave the vibrations, and leave multiple bonds such as N₂'s about 1% too long. Energies are single points at those structures, with more accurate datasets and a cutoff of 600 eV, in r²SCAN+rVV10, rev-vdW-DF2, PBE0-D3(BJ) and r²SCAN. The last lacks long-range dispersion, and any of them may prefer another site or path than the first's. Spin is assumed to be absent. Energies have no zero-point or thermal term, unless they say so.", "cells": "The film is modelled by 5 periodic cells, with no surface, which were chosen from 12 for a low energy and a wide gap. Each was built from chosen groups, with no dangling bond, by Wooten, Winer and Weaire's bond switching on our own rough springs, at a chosen 2.2 g/cm³, so its chemistry is assumed, and a deposited film has more defects. The learned potential PET-MAD-S 1.6 then relaxed each, with or without a brief anneal, and kept whichever of 30 or more local disturbances lowered it, and r²SCAN+rVV10 relaxed it to zero stress. This case tried 5 of them, with their atoms relaxed again in VASP.", "check_against_measurements": "This case has no verdict of its own. r²SCAN+rVV10's medians, with zero-point energy, were compared with measurements by marks that were set beforehand. For He, Ne, H₂, O₂, Ar and N₂ in plain, melt-quenched amorphous SiO₂ they're 0.07 eV from silica glass's heats of solution on average, and five bind too strongly. That passes the mark of 0.1 eV, but is 64% of their mean size, so it shows little more than that they're small. SiO₂ of ordinary density that was built by bond switching does the same.", "known_errors": "These are in r²SCAN+rVV10, with percentages of the values' mean size. A case's cells scatter by 0.12 eV (33%) on average, as a standard deviation, so a median of five is itself rough. In cells of 22 films, nearly all of light elements, eight k-points, relaxing at the final settings, or single points in a second code (our DFT code) each moved the value by at most 0.006 eV (under 2%) on average, as did eight copies of the cell with one molecule, in the learned potential. A harder search from another seed found a site more than 0.05 eV lower in 1 of 30 cells, by 0.38 eV (57% of that one).", "film_alone": {"atoms_in_a_cell": {"Si": 40, "O": 70}, "density_g_per_cm3": 2.25, "median_gap_at_Γ_eV": {"r²SCAN+rVV10": 4.66, "rev-vdW-DF2": 4.25, "PBE0-D3(BJ)": 6.37, "r²SCAN": 4.71}}, "definitions": "A cell's energy of solution is that of moving one molecule or atom from the vacuum to the lowest site found in that cell, and is negative where it binds. The gas has to stay whole, with no new covalent bond, though it may bind to a metal's ion, and H₂O, NH₃, HF and H₂ to any cation. The potential relaxed it from dozens of starts in each cell, and r²SCAN+rVV10 from the lowest few of those. A real film also has rare sites that cells so small lack, which could hold the first of a gas more tightly. The gas's vibrations are harmonic, with the film held. One whose force constant is negative or under 0.05 eV/Å² is listed as soft, and is raised to that wherever it's used. The film's strain energy is that of its atoms as they stand, with the gas taken away, minus the relaxed film's. Two of the film's atoms count as bonded up to 0.33 Å beyond their covalent radii's sum, but not a metal to a metal, Si or Ge, nor two cations that only share an edge. A bond is listed as broken or made only if their distance also changes by more than 0.5 Å.", "cells_with_a_value": 5, "doubts": ["Some of these results are doubtful; see the notes after them."], "median_energy_of_solution_eV": {"r²SCAN+rVV10": -0.04, "rev-vdW-DF2": -0.06, "PBE0-D3(BJ)": -0.06, "r²SCAN": -0.01}, "methods_with_dispersion_agree": {"on_the_sign": true, "spread_eV": 0.02}, "r²SCAN+rVV10's_median_with_the_gas's_zero-point_energy_eV": -0.03, "by_cell": {"cell 1": {"energy_above_the_free_gas_eV": {"r²SCAN+rVV10": -0.05, "rev-vdW-DF2": -0.06, "PBE0-D3(BJ)": -0.06, "r²SCAN": -0.01}, "r²SCAN+rVV10": {"zero-point_energy_above_the_free_gas's_eV": 0.01, "gas's_wavenumbers_per_cm": ["soft", "soft", 90], "nearest_contacts_Å": "He···O 3.10, He···O 3.32, He···O 3.34, He···O 3.35, He···O 3.41, He···O 3.47", "gas's_Bader_charge": -0.01, "from_its_centre_to_the_untouched_film's_nearest_atom_Å": 3.08, "film's_largest_move_Å": "O 0.03", "film's_strain_energy_eV": 0.0, "film's_bonds_changed": "none", "film's_atoms_within_4_Å_of_that_centre": "O -2.52 -1.76 0.40; O -0.56 -2.83 1.65; O -2.68 -0.65 -1.89; O 2.57 1.92 -0.95; O 1.38 0.51 3.08; O 3.40 0.08 0.70; Si -1.59 -3.08 0.42; O -0.74 -3.35 -0.93; O -1.70 -0.88 3.14; O 0.00 3.68 0.78; O 0.73 2.25 -2.94; O 1.84 -3.18 -0.89; Si -3.57 -1.10 -0.61; Si -0.60 -2.08 3.11; O -1.79 1.63 -2.97; Si 3.73 0.81 -0.69; Si 1.43 -1.05 3.55"}}, "cell 2": {"energy_above_the_free_gas_eV": {"r²SCAN+rVV10": -0.05, "rev-vdW-DF2": -0.06, "PBE0-D3(BJ)": -0.06, "r²SCAN": -0.01}, "r²SCAN+rVV10": {"zero-point_energy_above_the_free_gas's_eV": 0.02, "gas's_wavenumbers_per_cm": [70, 90, 100], "nearest_contacts_Å": "He···O 3.12, He···O 3.15, He···O 3.16, He···O 3.22, He···O 3.24, He···O 3.26", "gas's_Bader_charge": -0.01, "from_its_centre_to_the_untouched_film's_nearest_atom_Å": 3.13, "film's_largest_move_Å": "O 0.01", "film's_strain_energy_eV": 0.0, "film's_bonds_changed": "none", "film's_atoms_within_4_Å_of_that_centre": "O 2.75 -1.39 0.54; O -2.54 -1.74 -0.68; O -2.28 1.68 1.39; O -0.07 3.22 0.05; O -0.44 1.28 -2.94; O 1.85 0.08 -2.68; O 2.08 2.23 -1.14; O 1.79 2.26 1.58; O 0.70 -2.97 1.25; Si 1.54 3.01 0.16; O -0.95 -1.67 2.81; Si -1.38 2.10 2.69; Si 2.18 -2.92 0.56; Si 2.91 1.15 -2.04; Si 0.58 0.28 -3.68; O -2.89 0.36 -2.38; Si -3.54 -0.56 -1.21; O -0.71 -3.53 -1.25; Si -2.00 1.66 -2.80; O -2.13 2.75 -1.60; O -0.19 -1.14 -3.79"}}, "cell 3": {"energy_above_the_free_gas_eV": {"r²SCAN+rVV10": -0.04, "rev-vdW-DF2": -0.05, "PBE0-D3(BJ)": -0.06, "r²SCAN": -0.01}, "r²SCAN+rVV10": {"zero-point_energy_above_the_free_gas's_eV": 0.01, "gas's_wavenumbers_per_cm": ["soft", "soft", 80], "nearest_contacts_Å": "He···O 3.12, He···O 3.19, He···O 3.32, He···O 3.36, He···O 3.37, He···O 3.43", "gas's_Bader_charge": -0.01, "from_its_centre_to_the_untouched_film's_nearest_atom_Å": 3.12, "film's_largest_move_Å": "O 0.02", "film's_strain_energy_eV": 0.0, "film's_bonds_changed": "none", "film's_atoms_within_4_Å_of_that_centre": "O 2.46 1.71 0.89; O -2.86 1.38 0.29; O 0.81 -2.81 1.58; O 2.05 -0.12 2.66; O 2.54 1.43 -1.69; O -0.73 0.63 -3.30; O 1.21 -2.38 -2.22; O -1.48 -1.89 2.57; O -1.86 2.52 -1.78; Si -0.01 -2.38 2.94; Si -3.47 0.55 1.55; Si -0.93 2.23 -3.04; O -3.49 -1.07 1.34; Si 3.39 1.90 -0.42; Si -2.71 2.83 -0.44; Si 2.89 1.23 2.38"}}, "cell 4": {"energy_above_the_free_gas_eV": {"r²SCAN+rVV10": -0.04, "rev-vdW-DF2": -0.05, "PBE0-D3(BJ)": -0.06, "r²SCAN": -0.01}, "r²SCAN+rVV10": {"zero-point_energy_above_the_free_gas's_eV": 0.01, "gas's_wavenumbers_per_cm": [60, 70, 100], "nearest_contacts_Å": "He···O 3.10, He···O 3.12, He···O 3.12, He···O 3.19, He···O 3.21, He···O 3.36", "gas's_Bader_charge": -0.01, "from_its_centre_to_the_untouched_film's_nearest_atom_Å": 3.09, "film's_largest_move_Å": "O 0.02", "film's_strain_energy_eV": 0.0, "film's_bonds_changed": "none", "film's_atoms_within_4_Å_of_that_centre": "O 1.28 -2.71 -0.81; O -2.10 1.64 -1.63; O 0.81 3.00 -0.31; O -2.27 -0.26 2.22; O -0.15 -1.65 -2.75; O 2.57 -1.74 1.29; O -2.57 2.04 0.92; Si 1.69 -2.97 0.74; O 2.03 1.73 -2.29; Si 2.27 2.59 -0.95; O -0.43 0.88 -3.45; O 3.12 1.85 0.21; O 0.41 -3.22 1.69; Si 0.32 -3.05 -2.06; Si -3.24 1.92 -0.54; Si -2.71 1.29 2.35; Si 0.22 -0.55 -3.89"}}, "cell 5": {"energy_above_the_free_gas_eV": {"r²SCAN+rVV10": -0.04, "rev-vdW-DF2": -0.06, "PBE0-D3(BJ)": -0.04, "r²SCAN": 0.0}, "r²SCAN+rVV10": {"zero-point_energy_above_the_free_gas's_eV": 0.01, "gas's_wavenumbers_per_cm": ["soft", 60, 80], "nearest_contacts_Å": "He···O 3.15, He···O 3.18, He···O 3.19, He···O 3.24, He···O 3.36, He···O 3.49", "gas's_Bader_charge": -0.01, "from_its_centre_to_the_untouched_film's_nearest_atom_Å": 3.16, "film's_largest_move_Å": "O 0.02", "film's_strain_energy_eV": 0.0, "film's_bonds_changed": "none", "film's_atoms_within_4_Å_of_that_centre": "O 0.67 -0.60 -3.02; O -2.20 -0.48 2.25; O -0.04 -3.04 0.95; O -2.61 1.59 -1.10; O 0.40 -2.94 -1.59; O 2.64 2.07 0.96; Si -0.06 -2.04 -2.86; O 0.01 -1.76 3.18; O -1.67 -1.81 -2.74; Si 0.78 -2.90 2.34; O 3.46 1.03 -1.24; Si -1.27 -0.83 3.54; Si -0.15 -3.92 -0.41; O 2.30 -2.46 2.09"}}}, "notes_on_the_results": {"doubts": ["At cell 3's lowest site, the relaxation stopped at its limit, with forces of up to 0.04 eV/Å."]}, "run_times": ["r²SCAN+rVV10 relaxation and vibrations of the free gas, in VASP (1 atoms): 45 s on 16 vCPUs (AMD EPYC).", "single points in r²SCAN+rVV10, then rev-vdW-DF2, then r²SCAN, then PBE0-D3(BJ), in VASP, 16 runs (1 to 111 atoms): 185 to 2,082 s each on 16 vCPUs (AMD EPYC, Intel Xeon).", "r²SCAN+rVV10 relaxation of the film alone, in VASP, 5 runs (110 atoms): 211 to 308 s each on 16 vCPUs (AMD EPYC, Intel Xeon).", "the search for sites and paths with the learned potential PET-MAD-S 1.6, 5 runs (111 atoms): 295 to 1,386 s each on 16 vCPUs (AMD EPYC, Intel Xeon).", "r²SCAN+rVV10 relaxation of the gas at a site, in VASP, 20 runs (111 atoms): 163 to 784 s each on 16 vCPUs (AMD EPYC, Intel Xeon).", "r²SCAN+rVV10 search for the saddle at a top, in VASP, 23 runs (111 atoms): 299 to 754 s each on 16 vCPUs (AMD EPYC, Intel Xeon).", "r²SCAN+rVV10 relaxations from both sides of the highest top, in VASP, 5 runs (111 atoms): 764 to 1,180 s each on 16 vCPUs (AMD EPYC, Intel Xeon).", "single points in r²SCAN+rVV10, in VASP, 10 runs (110 atoms): 201 to 467 s each on 16 vCPUs (AMD EPYC, Intel Xeon).", "r²SCAN+rVV10 vibrations of the gas in the held film, in VASP, 10 runs (111 atoms): 264 to 418 s each on 16 vCPUs (AMD EPYC, Intel Xeon)."]}